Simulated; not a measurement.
{"formula": "HgAsP", "space_group": "P1", "property": "effective masses", "method": {"name": "r²SCAN without spin–orbit coupling or phonons, as the bare bands' conductivity masses, averaged over each edge's carriers at 300 K", "program": "The DFT code and BoltzTraP2 26.3.1", "known_error": "In our tests against HSE06 with spin–orbit coupling, r²SCAN's mean masses were 8% off for the electrons of 12 semiconductors and 13% off for the holes of nine, which were mostly too light."}, "notes": ["A carrier's mass is the harmonic mean over directions.", "The distance to the next band is the least at one k-point, among the states within 0.1 eV of the edge.", "Spin–orbit coupling on its heavy atoms can change the masses markedly.", "Coordinates of k are in the reciprocal axes of the conventional cell."], "caution": "The crystal's structure or ground state is in some doubt; see the notes after the results.", "values": {"electron_mass_mₑ": 0.33, "electron_masses_by_direction_mₑ": {"at 4° from c": 0.16, "at 4° from [1−10]": 0.45, "at 23° from [110]": 1.5}, "electron_density_of_states_mass_mₑ": 0.63, "effective_density_of_conduction_states_at_300_K_per_cm3": 1.3e+19, "conduction_bottom_at": "zone-boundary point k = (0.5, 0.5, 0.5)", "distance_to_the_next_conduction_band_eV": 0.76, "hole_mass_mₑ": 0.47, "hole_masses_by_direction_mₑ": {"at 15° from [110]": 0.29, "at 17° from [1−10]": 0.63, "at 10° from the normal to the ab plane": 0.79}, "hole_density_of_states_mass_mₑ": 1.2, "effective_density_of_valence_states_at_300_K_per_cm3": 3.2e+19, "valence_top_at": "near k = (0.42, 0.42, 0.23)", "distance_to_the_next_valence_band_eV": 0.42}, "structure": {"cell": {"a": 4.883, "b": 5.065, "c": 6.478, "alpha": 73.37, "beta": 75.66, "gamma": 72.63}, "sites": [["Hg", "1a", 0, 0, 0], ["Hg", "1a", 0.4805, 0.4806, 0.0068], ["As", "1a", 0.6725, 0.7493, 0.3353], ["As", "1a", 0.6965, 0.9889, 0.6137], ["P", "1a", 0.0011, 0.3004, 0.4091], ["P", "1a", 0.2326, 0.3051, 0.6615]], "relaxed_in": "r²SCAN", "starting_structure": "a calculated one from the Alexandria database"}, "ground_state": {"method": "r²SCAN", "program": "dft", "energy_above_hull_meV_per_atom": 83, "magnetic_order": "none"}, "notes_on_the_results": {"notes": ["The remaining notes are on the crystal's structure and ground state.", "In r²SCAN, a gap as narrow as this crystal's is often half the real one, or less."]}, "run_times": {"this_property": ["r²SCAN single point with band energies, 5 runs (6 atoms, 168 k-points): from 8 s (bands at 256 k-points) to 13 s (bands at 320 k-points) on 16 vCPUs (AMD EPYC), summing to 59 s.", "r²SCAN single point with band energies (6 atoms, 168 k-points, bands at 1 k-point): 17 s on 4 vCPUs (AMD EPYC).", "BoltzTraP2, band interpolation and Boltzmann transport (6 atoms, 3 bands, 686 irreducible k-points): 14 s on 4 vCPUs (AMD EPYC).", "Together these used 18 vCPU-minutes."]}}